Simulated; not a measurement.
{"formula": "YFe2", "space_group": "I4_1/amd", "property": "relaxed structure and formation energy", "method": {"name": "r²SCAN", "program": "dft", "known_error": "On magnetic metals in our tests, it missed measured formation enthalpies by 0.08 eV per atom and volumes by 2% on average. Its competing phases and elements may have used any of our builds. Put on one zero, their energies agreed within 0.13 meV per atom in nine of ten, but about one magnetic run in fifty ended in another state."}, "notes": ["A learned potential took the relaxation's first steps, and DFT finished it. No distortion of lower symmetry was looked for, except any that an order of spins or orbitals brings, so the crystal may be unstable against one.", "The hull is built from a list of measured and predicted phases of these elements, in the same method. Most of those were relaxed by a learned potential and then loosely by DFT, which in a few left the potential's cell as it was.", "In our tests the cohesive energies of 22 transition metals missed by 0.4 eV per atom on average, and a compound carries its elements' errors in proportion.", "The states at the Fermi level are averaged over about 0.1 eV.", "The formation energy is relative to hcp Y (ferromagnetic in r²SCAN, unlike the real metal; the moments lower that metal by about 40 meV per Y atom) and ferromagnetic bcc Fe.", "r²SCAN puts the magnetic metals Cr, Fe and Co too low in energy beside many of their compounds, so one that has been made can seem unstable, most of all where that element is among its competing phases. In our tests, the formation energies of CoSb, Co₂P, Zr₂Co, HfCo₂, FeGe, FeSi and Cr₃Si lay about 0.1 to 0.2 eV per atom above measured ones, but those of Pt's alloys with Cr or Fe (CrPt₃, FePt, FePt₃ and Fe₃Pt) lay about as far below.", "r²SCAN can give a metal moments that are too large, or that the real one lacks, and can choose the wrong order."], "values": {"formation_energy_eV_per_atom": 0.04, "energy_above_hull_meV_per_atom": 55, "cohesive_energy_eV_per_atom": 4.44, "band_gap_eV": 0.0, "states_at_fermi_level_per_eV_per_atom": 0.74, "unenhanced_sommerfeld_coefficient_mJ_per_K2_per_mol_of_atoms": 1.75, "density_g_per_cm3": 6.68, "volume_Å3_per_atom": 16.61, "magnetic_order": "ferrimagnetic", "kind_of_order_is_decided_in_this_method": true, "net_moment_μB_per_formula_unit": 3.74, "dimensions_of_bonding": 3, "is_polar": false, "nearest_neighbours_Å": {"Fe–Fe": 2.59, "Y–Fe": 3.0}, "neighbours": {"Y": "12 Fe (4 at 3.00 and 8 at 3.08 Å) and 4 Y at 3.19 Å", "Fe": "6 Fe (4 at 2.59 and 2 at 2.63 Å) and 6 Y (2 at 3.00 and 4 at 3.08 Å) [icosahedron]"}, "lowest_mixture_of_other_formulas": [{"formula": "Y6Fe23", "space_group": "Fm-3m", "share_of_atoms": 0.841, "formation_energy_eV_per_atom": -0.017, "structure_is_from": "the Materials Project"}, {"formula": "Y", "share_of_atoms": 0.159}], "energy_above_that_mixture_meV_per_atom": 55}, "measured": ["The measured magnetic order is ferromagnetic (quoted by Wasilewski et al., arXiv:1908.02649, 2019).", "The measured net moment is 2.9 μB per formula unit, at 4.2 K (quoted by Zhang and Zhang, arXiv:1503.06017, 2015).", "The measured Curie temperature is 545 K (quoted by Haldar et al., arXiv:0810.5017, 2008).", "A real order can be non-collinear, or repeat over a longer distance than any of the few arrangements that are calculated.", "A measured moment includes the orbital part, which a calculation without spin–orbit coupling leaves out.", "Measured on YFe2 (Fd-3m): net moment 0.967 μB/atom (at 4.2 K).", "Measured on YFe2 (Fd-3m): saturation moment per atom 0.9333 μB.", "Measured on YFe2 (phase not stated): saturation moment per atom 1 μB (crystalline compound, not amorphous)."], "structure": {"origin_choice": 2, "cell": {"a": 5.268, "c": 7.183}, "sites": [["Y", "4a", 0, 0.75, 0.125], ["Fe", "8d", 0, 0, 0.5]], "relaxed_in": "r²SCAN", "before_relaxation": {"source": "a calculated one from the Materials Project", "space_group": "I-4", "cell": {"a": 11.49, "c": 7.307}, "sites": [["Y", "2a", 0, 0, 0], ["Y", "2c", 0, 0.5, 0.25], ["Y", "8g", 0.099, 0.2018, 0.7527], ["Y", "8g", 0.1003, 0.7007, 0.4974], ["Fe", "8g", 0.0039, 0.7494, 0.1224], ["Fe", "8g", 0.0489, 0.099, 0.3746], ["Fe", "8g", 0.0513, 0.5985, 0.874], ["Fe", "8g", 0.1478, 0.2977, 0.3757], ["Fe", "8g", 0.151, 0.8014, 0.8719]]}}, "notes_on_the_results": {"notes": ["The crystal's relaxation began in space group I-4 with 30 atoms in the primitive cell, and ended within 0.03 Å of the higher symmetry of space group I4_1/amd.", "Another structure of this formula, one from the Materials Project in space group Fd-3m, lies 1 meV per atom above the crystal, which counts as a tie, and has nearly the same volume."]}, "run_times": {"relaxation_and_ground_state": ["The learned potential PET-OMat, first guess at the structure, which DFT may not use (30 atoms): 12 s on 4 vCPUs (AMD EPYC).", "r²SCAN single point (30 atoms, 24 k-points, spin-polarised): 4.0 min on 4 vCPUs (AMD EPYC).", "r²SCAN single point (30 atoms, 81 k-points, spin-polarised, light settings): 46 s on 16 vCPUs (AMD EPYC).", "r²SCAN relaxation, 6 runs (spin-polarised): from 2.2 min (30 atoms, 96 k-points, 2 steps) to 16 min (60 atoms, 48 k-points, 16 steps) on 16 vCPUs (AMD EPYC), summing to 40 min.", "r²SCAN relaxation (60 atoms, 120 k-points, spin-polarised, 3 steps): 6.7 min on 32 vCPUs (AMD EPYC).", "r²SCAN single point, 16 runs: from 8 s (30 atoms, 81 k-points, light settings) to 6.2 min (60 atoms, 120 k-points, spin-polarised) on 16 vCPUs (AMD EPYC), summing to 18 min.", "r²SCAN single point (6 atoms, 10×10×10 k-mesh, spin-polarised): 28 s on 4 vCPUs (AMD EPYC).", "r²SCAN single point with band energies (6 atoms, 10×10×10 k-mesh, bands at 200 k-points, spin-polarised): 14 s on 16 vCPUs (AMD EPYC).", "Together these used 20 vCPU-hours."]}}